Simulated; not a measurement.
{"subject": "A step of wet etching: the Hf–O bond of HfF₃–OHf(OH)₃, attacked in water by HF, with 3 further water molecules", "context": "The cluster is a free molecule that stands for one site of HfO₂, with no lattice to hold it. A metal starts with at most four neighbours here, fewer than it has in many solids, and so may react far more easily than its film. Its levels include its uptake of water, which is taken to be fast, so they aren't like for like with a nonmetal's. It can take up only the case's own few waters, which it shares with any second metal, so it may still have too few. The etchant is met in dilute HF. Clusters and etchants are crossed systematically, so this needn't be a workable etch, and one step's rate isn't a film's etch rate.", "cluster_smiles": "[OH][Hf]([OH])([OH])[O:2][Hf:1]([F])([F])[F]", "etchant_smiles": "[FH:3]", "numbered_atoms": "1 is the centre, 2 leaves it, and 3 or an atom like it attacks. Protons on N, O, S and halogens are free to move, so the names are of the starting forms.", "total_charge": 0, "method": {"search": "A learned potential (OrbMol-v2), with a correction for the solvent that we fitted to DFT, searched at random for the complexes, intermediates and saddles, with protons passing directly or by way of the other molecules. It kept only paths on which the named etchant breaks the named bond, though a water may bind the centre too, and which leave the cluster's other bonds whole. So an attack by another of the molecules, on another bond or on a capping group may be faster. It also left out structures with a further bridge to a metal, which can be much lower. Most of that search ran on a quicker network that we taught to copy the potential, which then refined the lowest. A second search tried more of the waters on each metal, and other ways of sharing them and their protons, at the minima and saddles of the likelier paths, and a third did so again at those that then seemed to decide the barrier. DFT converged those that seemed clearly lower, and ωB97M-V chose among them. B3LYP-D4 binds each of a metal's ligands about 10 kJ/mol more weakly than ωB97M-V. That, and its liking for H₃O⁺, were then allowed for in choosing those forms, the paths and the side wells. All structures are closed shells, so no path by way of radicals, or of the solid's own electrons and holes, was searched.", "structures_and_vibrations": "B3LYP-D4 in PySCF, in a C-PCM continuum of water with SMD's radii (but at least 2 Å for metals), then converged the lowest candidates, followed each saddle downhill to both its ends by relaxations in short steps, and gave the vibrations, by differences of its forces. Its basis is def2-SVP on H to F, and def2-TZVP on heavier atoms without the main groups' f functions, with diffuse functions on N, chalcogens and halogens. Every structure, vibration and energy here is from DFT or beyond. ", "energies": "Final energies are single points by PySCF, in the def2-TZVPD basis with density fitting, in SMD's continuum of water at 25 °C, with SMD18's radii for Br and I and at least 2 Å for each metal. Elements past Kr have def2's scalar-relativistic core potentials, and there is no other relativity, no spin–orbit coupling and no counterpoise correction. The second continuum is C-PCM, with 1.2 times the van der Waals radii (1.32 Å for H, and at least 2.4 Å for metals) and no surface tensions. The values in a vacuum are on the same structures. There most ions with two or more negative charges don't bind their last electrons, which only the basis holds in. CCSD(T) is a composite estimate of its basis limit in a vacuum, with ωB97M-V's solvation energy added: Hartree–Fock in quadruple zeta, MP2's correlation extrapolated from triple and quadruple zeta (both by PySCF), and Psi4's DLPNO-CCSD(T) less its local MP2 in triple zeta, with its normal cut-offs, but for a tight one on pairs and looser ones on triples. The bases are jun-cc-pV(n+d)Z for H, B to F and Al to Cl, cc-pwCVnZ for the d block, and aug-cc-pwCVnZ less its highest diffuse shell for the heavier p block, with core potentials from Cu on. The d block's outer cores and the heavier p block's d shells are correlated, and other cores are frozen. On 14 small reactions of ours, the local approximation was 0.014 eV (0.6% of their mean size) from canonical CCSD(T) on average, and at most 0.04 eV (3%), and bound every complex a little too weakly.", "charges_and_bond_orders": "Charges, Wiberg's bond orders (both in intrinsic atomic orbitals) and frontier levels are ωB97M-V's in SMD. Atoms are numbered by their lines in that point's own structure, and angles are in degrees.", "free_energies": "A free energy adds to each method's energy the zero-point and thermal terms of a rigid rotor and harmonic oscillator, with Grimme's free-rotor entropy for soft modes, at 1 mol/L. Each state is the lowest arrangement that was found for it, with no symmetry number or entropy of conformers, so values are for one bond. Changes of conformer and of hydrogen bonds, the moves of protons away from an intermediate's centre or within the reactants' and products' complexes, and a metal's uptake of water are all taken to be fast.", "barriers_and_rates": "The barrier is the largest rise in free energy along the path, from the separate reactants, their complex, or any intermediate that is reached before that rise's top. B3LYP-D4, with estimated thermal terms, judges which minima off the path are so reached. But where such a minimum seemed deep enough to raise the barrier, and its way in lay within about 30 kJ/mol of that top, ωB97M-V at 25 °C settles it for all methods. Every method's barrier is along the path that is lowest by ωB97M-V, which needn't be its own lowest. Rates are Eyring's, with no tunnelling or recrossing. The continuum is that of pure water at 25 °C at every temperature, which is a rough stand-in for a hot or concentrated bath, and its own entropy is counted in the energy. Bringing molecules together costs a gas's entropy here, so a barrier from the separate reactants probably grows too fast with temperature, by roughly 15 kJ/mol in 100 K, and these rates give no reliable activation energy."}, "known_errors": "These calculations missed their check against measurements, in every method. On 31 measured rates of molecules in water, ωB97M-V's barriers are 13 kJ/mol (17%) off on average, which is over a hundredfold in rate. It orders 49 of 53 clearly different pairs of molecules' rates rightly, but its differences are about as far off as the measured ones are large. Against 19 etch rates of Si, Ge and their compounds, each taken as one site's barrier, it's 27 kJ/mol (30%) off, and orders only 16 of 21 clear pairs rightly, so it doesn't predict selectivities. Its 22 activation energies are 30 kJ/mol (51%) too low on average. No molecule tested an oxidation, fluoride's attack on Si, or any bond of Si or Ge but Si–O, and nothing tested HfO₂, ZrO₂, a low-k film or any III–V compound but AlN. For metals, ωB97M-V's barriers are 15 kJ/mol (29%) too low on average for eight exchanges on dissolved Al and Ga. Against nine etch rates of metals' oxides they are 44 (54%) too low, and order only 8 of 14 clear pairs rightly. In our own tests, three new searches in place of the one, with an earlier and less thorough way of following them up, moved 102 barriers by 4 kJ/mol (6%) on average, 13 of them by over 10, and by at most 26. Converging and vibrating the structures again in a triple-zeta basis on every atom moved 21 smaller cases' barriers by 1.2 kJ/mol (1.4%) on average, and by at most 4. The forces leave out the grid's response. Adding it, on a finer grid, moved 34 structures' free energies by 0.3 kJ/mol on average (0.4% of a typical barrier), and by at most 3.", "separate_reactants": {"about": "The zero of every level is the cluster alone at 1 mol/L, and the etchant together with its waters at 1 mol/L, each in the continuum. Its metal has taken up no more water there, so the other levels include any that it then binds.", "cluster": {"centre": "Hf6", "centre's_charge": 2.06, "centre's_neighbours": [{"atoms": "Hf6–O5", "group": "O(Hf), which leaves", "length_ang": 1.922, "bond_order": 1.01, "charge": -0.85, "hydrogen_bonds_accepted": 0}, {"atoms": "Hf6–F7", "group": "F", "length_ang": 1.956, "bond_order": 0.73, "charge": -0.57, "hydrogen_bonds_accepted": 0, "angle_from_the_leaving_atom": 108}, {"atoms": "Hf6–F8", "group": "F", "length_ang": 1.958, "bond_order": 0.73, "charge": -0.56, "hydrogen_bonds_accepted": 0, "angle_from_the_leaving_atom": 108}, {"atoms": "Hf6–F9", "group": "F", "length_ang": 1.957, "bond_order": 0.73, "charge": -0.56, "hydrogen_bonds_accepted": 0, "angle_from_the_leaving_atom": 107}], "highest_filled_eV": -11.268, "lowest_empty_eV": 0.466, "imaginary_modes_counted_as_real_per_cm": ["18i"]}, "etchant_with_its_waters": {"molecules": "HF + 3 H₂O", "highest_filled_eV": -11.694}}, "mechanism": "binding first: the metal takes a new group, beside its waters or in place of one, and the bond breaks afterwards", "lowest_path_found": [{"point": "the reactants' complex", "molecules": "Hf₂H₉O₇F₃ + HF", "free_energy_at_25_C_kJ_per_mol": {"ωB97M-V": -109.9, "PBE0-D3(BJ)": -88.2, "r²SCAN-D4": -105.6, "LC-ωPBE-D3(BJ)": -107.7, "ωB97M-V in C-PCM": -147.8}, "energy_without_thermal_terms_by_ωB97M-V_kJ_per_mol": -179.5, "centre": "Hf6", "centre's_charge": 1.9, "centre's_neighbours": [{"atoms": "Hf6–O5", "group": "OH(Hf), which leaves", "length_ang": 2.126, "bond_order": 0.53, "charge": -0.82, "hydrogen_bonds_accepted": 0}, {"atoms": "Hf6–F7", "group": "F", "length_ang": 1.978, "bond_order": 0.71, "charge": -0.57, "hydrogen_bonds_accepted": 0, "angle_from_the_leaving_atom": 95}, {"atoms": "Hf6–F8", "group": "F", "length_ang": 1.987, "bond_order": 0.69, "charge": -0.58, "hydrogen_bonds_accepted": 0, "angle_from_the_leaving_atom": 162}, {"atoms": "Hf6–F9", "group": "F", "length_ang": 1.978, "bond_order": 0.71, "charge": -0.57, "hydrogen_bonds_accepted": 0, "angle_from_the_leaving_atom": 95}, {"atoms": "Hf6–O11", "group": "OH₂", "length_ang": 2.231, "bond_order": 0.38, "charge": -0.72, "hydrogen_bonds_accepted": 0, "angle_from_the_leaving_atom": 83}, {"atoms": "Hf6–O12", "group": "OH₂", "length_ang": 2.232, "bond_order": 0.38, "charge": -0.72, "hydrogen_bonds_accepted": 0, "angle_from_the_leaving_atom": 83}]}, {"point": "saddle 1", "what": "Between the two ends of its descents, Hf6–F10 forms and H23 moves from F10 to O13.", "unstable_mode_per_cm": "105i", "that_mode_mostly_changes": ["Hf6–F10"], "free_energy_at_25_C_kJ_per_mol": {"ωB97M-V": -86.1, "PBE0-D3(BJ)": -60.0, "r²SCAN-D4": -77.8, "LC-ωPBE-D3(BJ)": -81.8, "ωB97M-V in C-PCM": -116.1}, "energy_without_thermal_terms_by_ωB97M-V_kJ_per_mol": -150.0, "centre": "Hf6", "centre's_charge": 1.95, "centre's_neighbours": [{"atoms": "Hf6–O5", "group": "OH(Hf), which leaves", "length_ang": 2.156, "bond_order": 0.48, "charge": -0.81, "hydrogen_bonds_accepted": 0}, {"atoms": "Hf6–F7", "group": "F", "length_ang": 1.994, "bond_order": 0.68, "charge": -0.58, "hydrogen_bonds_accepted": 0, "angle_from_the_leaving_atom": 178}, {"atoms": "Hf6–F8", "group": "F", "length_ang": 1.979, "bond_order": 0.68, "charge": -0.59, "hydrogen_bonds_accepted": 0, "angle_from_the_leaving_atom": 89}, {"atoms": "Hf6–F9", "group": "F", "length_ang": 1.962, "bond_order": 0.73, "charge": -0.56, "hydrogen_bonds_accepted": 0, "angle_from_the_leaving_atom": 90}, {"atoms": "Hf6–F10", "group": "FH", "length_ang": 3.289, "bond_order": 0.04, "charge": -0.59, "hydrogen_bonds_accepted": 0, "angle_from_the_leaving_atom": 89}, {"atoms": "Hf6–O12", "group": "OH", "length_ang": 2.029, "bond_order": 0.72, "charge": -0.85, "hydrogen_bonds_accepted": 1, "angle_from_the_leaving_atom": 87}], "other_changing_bonds": [{"atoms": "F10–H23", "length_ang": 1.026, "bond_order": 0.53}, {"atoms": "O13–H23", "length_ang": 1.379, "bond_order": 0.28}]}, {"point": "intermediate 1", "what": "an intermediate with the bond whole, and a new group other than water on the metal", "molecules": "Hf₂H₁₀O₇F₄", "free_energy_at_25_C_kJ_per_mol": {"ωB97M-V": -177.0, "PBE0-D3(BJ)": -141.1, "r²SCAN-D4": -163.5, "LC-ωPBE-D3(BJ)": -169.7, "ωB97M-V in C-PCM": -218.3}, "energy_without_thermal_terms_by_ωB97M-V_kJ_per_mol": -249.2, "centre": "Hf6", "centre's_charge": 1.89, "centre's_neighbours": [{"atoms": "Hf6–O5", "group": "OH(Hf), which leaves", "length_ang": 2.165, "bond_order": 0.48, "charge": -0.82, "hydrogen_bonds_accepted": 0}, {"atoms": "Hf6–F7", "group": "F", "length_ang": 1.998, "bond_order": 0.65, "charge": -0.6, "hydrogen_bonds_accepted": 0, "angle_from_the_leaving_atom": 89}, {"atoms": "Hf6–F8", "group": "F", "length_ang": 1.992, "bond_order": 0.68, "charge": -0.58, "hydrogen_bonds_accepted": 0, "angle_from_the_leaving_atom": 167}, {"atoms": "Hf6–F9", "group": "F", "length_ang": 1.983, "bond_order": 0.69, "charge": -0.57, "hydrogen_bonds_accepted": 0, "angle_from_the_leaving_atom": 95}, {"atoms": "Hf6–F10", "group": "F", "length_ang": 2.05, "bond_order": 0.54, "charge": -0.59, "hydrogen_bonds_accepted": 1, "angle_from_the_leaving_atom": 87}, {"atoms": "Hf6–O11", "group": "OH₂", "length_ang": 2.238, "bond_order": 0.38, "charge": -0.73, "hydrogen_bonds_accepted": 0, "angle_from_the_leaving_atom": 83}]}, {"point": "saddle 2", "what": "Between the two ends of its descents, Hf6–O5 breaks.", "unstable_mode_per_cm": "98i", "that_mode_mostly_changes": ["O5–Hf6"], "free_energy_at_25_C_kJ_per_mol": {"ωB97M-V": -111.5, "PBE0-D3(BJ)": -82.8, "r²SCAN-D4": -103.7, "LC-ωPBE-D3(BJ)": -104.1, "ωB97M-V in C-PCM": -145.3}, "energy_without_thermal_terms_by_ωB97M-V_kJ_per_mol": -181.6, "centre": "Hf6", "centre's_charge": 1.95, "centre's_neighbours": [{"atoms": "Hf6–O5", "group": "OH(Hf), which leaves", "length_ang": 3.22, "bond_order": 0.06, "charge": -0.84, "hydrogen_bonds_accepted": 0}, {"atoms": "Hf6–F7", "group": "F", "length_ang": 1.96, "bond_order": 0.74, "charge": -0.56, "hydrogen_bonds_accepted": 0, "angle_from_the_leaving_atom": 172}, {"atoms": "Hf6–F8", "group": "F", "length_ang": 2.04, "bond_order": 0.56, "charge": -0.58, "hydrogen_bonds_accepted": 1, "angle_from_the_leaving_atom": 83}, {"atoms": "Hf6–F9", "group": "F", "length_ang": 1.994, "bond_order": 0.66, "charge": -0.6, "hydrogen_bonds_accepted": 0, "angle_from_the_leaving_atom": 90}, {"atoms": "Hf6–F10", "group": "F", "length_ang": 1.995, "bond_order": 0.64, "charge": -0.59, "hydrogen_bonds_accepted": 1, "angle_from_the_leaving_atom": 60}, {"atoms": "Hf6–O11", "group": "OH", "length_ang": 2.04, "bond_order": 0.7, "charge": -0.85, "hydrogen_bonds_accepted": 1, "angle_from_the_leaving_atom": 74}]}, {"point": "the products' complex", "molecules": "HfH₄O₂F₄ + HfH₆O₅", "free_energy_at_25_C_kJ_per_mol": {"ωB97M-V": -131.0, "PBE0-D3(BJ)": -107.4, "r²SCAN-D4": -125.9, "LC-ωPBE-D3(BJ)": -127.7, "ωB97M-V in C-PCM": -171.3}, "energy_without_thermal_terms_by_ωB97M-V_kJ_per_mol": -202.0, "centre": "Hf6", "centre's_charge": 1.9, "centre's_neighbours": [{"atoms": "Hf6–O5", "group": "OH(Hf), which leaves", "length_ang": 4.247, "bond_order": 0, "charge": -0.84, "hydrogen_bonds_accepted": 1}, {"atoms": "Hf6–F7", "group": "F", "length_ang": 1.978, "bond_order": 0.7, "charge": -0.57, "hydrogen_bonds_accepted": 0}, {"atoms": "Hf6–F8", "group": "F", "length_ang": 1.98, "bond_order": 0.7, "charge": -0.57, "hydrogen_bonds_accepted": 0}, {"atoms": "Hf6–F9", "group": "F", "length_ang": 2.035, "bond_order": 0.56, "charge": -0.58, "hydrogen_bonds_accepted": 1}, {"atoms": "Hf6–F10", "group": "F", "length_ang": 1.991, "bond_order": 0.66, "charge": -0.59, "hydrogen_bonds_accepted": 0}, {"atoms": "Hf6–O11", "group": "OH₂", "length_ang": 2.224, "bond_order": 0.39, "charge": -0.73, "hydrogen_bonds_accepted": 0}, {"atoms": "Hf6–O12", "group": "OH₂", "length_ang": 2.205, "bond_order": 0.41, "charge": -0.71, "hydrogen_bonds_accepted": 0}]}], "barrier": {"at_25_C_kJ_per_mol": {"ωB97M-V": 65.6, "PBE0-D3(BJ)": 58.2, "r²SCAN-D4": 59.7, "LC-ωPBE-D3(BJ)": 65.7, "ωB97M-V in C-PCM": 73.0}, "range_over_the_methods_kJ_per_mol": 14.8, "that_range_as_percent_of_ωB97M-V's_barrier": 23, "by_ωB97M-V_it_runs": "from intermediate 1 to saddle 2", "its_parts_by_ωB97M-V_kJ_per_mol": {"energy_in_a_vacuum": 73.5, "the_continuum": -5.9, "zero_point_energy": -2.8, "thermal_enthalpy": -1.3, "minus_T_times_entropy": 2.1}, "the_same_rise_by_the_structures'_B3LYP-D4_kJ_per_mol": 58.7}, "rates": [{"celsius": 25, "barrier_by_ωB97M-V_kJ_per_mol": 65.6, "log10_of_the_rate_per_second_with_1_mol_per_L_of_etchant": {"ωB97M-V": 1.3, "PBE0-D3(BJ)": 2.6, "r²SCAN-D4": 2.3, "LC-ωPBE-D3(BJ)": 1.3, "ωB97M-V in C-PCM": 0.0}}, {"celsius": 80, "barrier_by_ωB97M-V_kJ_per_mol": 66.0, "log10_of_the_rate_per_second_with_1_mol_per_L_of_etchant": {"ωB97M-V": 3.1, "PBE0-D3(BJ)": 4.2, "r²SCAN-D4": 4.0, "LC-ωPBE-D3(BJ)": 3.1, "ωB97M-V in C-PCM": 2.0}}], "another_path": {"mechanism": "binding first: the metal takes a new group, beside its waters or in place of one, and the bond breaks afterwards", "points": ["the reactants' complex", {"point": "saddle 3", "what": "Between the two ends of its descents, Hf6–F10 forms and H21 moves from F10 to O12.", "unstable_mode_per_cm": "95i", "that_mode_mostly_changes": ["Hf6–F10"], "free_energy_at_25_C_kJ_per_mol": {"ωB97M-V": -84.5, "PBE0-D3(BJ)": -61.5, "r²SCAN-D4": -81.1, "LC-ωPBE-D3(BJ)": -78.6, "ωB97M-V in C-PCM": -125.7}, "energy_without_thermal_terms_by_ωB97M-V_kJ_per_mol": -153.3, "centre": "Hf6", "centre's_charge": 1.9, "centre's_neighbours": [{"atoms": "Hf6–O5", "group": "O(Hf), which leaves", "length_ang": 1.954, "bond_order": 0.92, "charge": -0.84, "hydrogen_bonds_accepted": 0}, {"atoms": "Hf6–F7", "group": "F", "length_ang": 1.99, "bond_order": 0.68, "charge": -0.58, "hydrogen_bonds_accepted": 0, "angle_from_the_leaving_atom": 99}, {"atoms": "Hf6–F8", "group": "F", "length_ang": 1.989, "bond_order": 0.66, "charge": -0.6, "hydrogen_bonds_accepted": 0, "angle_from_the_leaving_atom": 129}, {"atoms": "Hf6–F9", "group": "F", "length_ang": 1.971, "bond_order": 0.71, "charge": -0.57, "hydrogen_bonds_accepted": 0, "angle_from_the_leaving_atom": 111}, {"atoms": "Hf6–F10", "group": "FH", "length_ang": 3.216, "bond_order": 0.06, "charge": -0.6, "hydrogen_bonds_accepted": 0, "angle_from_the_leaving_atom": 69}, {"atoms": "Hf6–O11", "group": "OH₂", "length_ang": 2.246, "bond_order": 0.37, "charge": -0.73, "hydrogen_bonds_accepted": 0, "angle_from_the_leaving_atom": 85}], "other_changing_bonds": [{"atoms": "F10–H21", "length_ang": 1.044, "bond_order": 0.51}, {"atoms": "O12–H21", "length_ang": 1.345, "bond_order": 0.3}]}, {"point": "intermediate 2", "what": "an intermediate with the bond whole, and a new group other than water on the metal", "molecules": "Hf₂H₁₀O₇F₄", "free_energy_at_25_C_kJ_per_mol": {"ωB97M-V": -163.1, "PBE0-D3(BJ)": -127.5, "r²SCAN-D4": -150.6, "LC-ωPBE-D3(BJ)": -153.0, "ωB97M-V in C-PCM": -206.9}, "energy_without_thermal_terms_by_ωB97M-V_kJ_per_mol": -239.7, "centre": "Hf6", "centre's_charge": 1.82, "centre's_neighbours": [{"atoms": "Hf6–O5", "group": "O(Hf), which leaves", "length_ang": 2.029, "bond_order": 0.74, "charge": -0.85, "hydrogen_bonds_accepted": 0}, {"atoms": "Hf6–F7", "group": "F", "length_ang": 1.996, "bond_order": 0.67, "charge": -0.59, "hydrogen_bonds_accepted": 0, "angle_from_the_leaving_atom": 99}, {"atoms": "Hf6–F8", "group": "F", "length_ang": 2.073, "bond_order": 0.51, "charge": -0.6, "hydrogen_bonds_accepted": 1, "angle_from_the_leaving_atom": 89}, {"atoms": "Hf6–F9", "group": "F", "length_ang": 2.032, "bond_order": 0.59, "charge": -0.63, "hydrogen_bonds_accepted": 0, "angle_from_the_leaving_atom": 165}, {"atoms": "Hf6–F10", "group": "F", "length_ang": 2.012, "bond_order": 0.63, "charge": -0.61, "hydrogen_bonds_accepted": 0, "angle_from_the_leaving_atom": 93}, {"atoms": "Hf6–O11", "group": "OH₂", "length_ang": 2.264, "bond_order": 0.36, "charge": -0.72, "hydrogen_bonds_accepted": 0, "angle_from_the_leaving_atom": 84}]}, {"point": "saddle 4", "what": "Between the two ends of its descents, H17 moves from O12 to O5.", "unstable_mode_per_cm": "1320i", "that_mode_mostly_changes": ["O12–H17", "O5–H17"], "free_energy_at_25_C_kJ_per_mol": {"ωB97M-V": -100.3, "PBE0-D3(BJ)": -70.8, "r²SCAN-D4": -96.0, "LC-ωPBE-D3(BJ)": -95.8, "ωB97M-V in C-PCM": -142.3}, "energy_without_thermal_terms_by_ωB97M-V_kJ_per_mol": -172.2, "centre": "Hf6", "centre's_charge": 1.85, "centre's_neighbours": [{"atoms": "Hf6–O5", "group": "OH(Hf), which leaves", "length_ang": 2.075, "bond_order": 0.62, "charge": -0.86, "hydrogen_bonds_accepted": 0}, {"atoms": "Hf6–F7", "group": "F", "length_ang": 2.005, "bond_order": 0.64, "charge": -0.6, "hydrogen_bonds_accepted": 0, "angle_from_the_leaving_atom": 92}, {"atoms": "Hf6–F8", "group": "F", "length_ang": 2.016, "bond_order": 0.63, "charge": -0.61, "hydrogen_bonds_accepted": 0, "angle_from_the_leaving_atom": 166}, {"atoms": "Hf6–F9", "group": "F", "length_ang": 1.989, "bond_order": 0.69, "charge": -0.58, "hydrogen_bonds_accepted": 0, "angle_from_the_leaving_atom": 97}, {"atoms": "Hf6–F10", "group": "F", "length_ang": 2.069, "bond_order": 0.51, "charge": -0.6, "hydrogen_bonds_accepted": 1, "angle_from_the_leaving_atom": 88}, {"atoms": "Hf6–O11", "group": "OH₂", "length_ang": 2.254, "bond_order": 0.36, "charge": -0.72, "hydrogen_bonds_accepted": 0, "angle_from_the_leaving_atom": 83}], "other_changing_bonds": [{"atoms": "O5–H17", "length_ang": 1.199, "bond_order": 0.41}, {"atoms": "O12–H17", "length_ang": 1.253, "bond_order": 0.38}]}, "intermediate 1", "saddle 2", "the products' complex"], "barrier_at_25_C_kJ_per_mol": {"ωB97M-V": 65.6, "PBE0-D3(BJ)": 58.2, "r²SCAN-D4": 59.7, "LC-ωPBE-D3(BJ)": 65.7, "ωB97M-V in C-PCM": 73.0}}, "net_reaction": {"about": "That bond's reaction with the neutral reagent, between separate molecules in the continuum with no explicit water, each at 1 mol/L but for water, which is pure. Against eight measured equilibria, ωB97M-V's net reactions are 28 kJ/mol (109%) too favourable for the four in which HF replaces a borate's OH, and 6 (47%) off on average for the rest. Against the NBS tables (Wagman et al., J. Phys. Chem. Ref. Data 11, Suppl. 2, 1982), ωB97M-V in SMD hydrates a lone HF 14 kJ/mol (43%) too weakly, and a water 4 kJ/mol (16%) too strongly, which by itself makes the side with HF too high.", "smiles": "F + [OH][Hf]([OH])([OH])[O][Hf]([F])([F])[F] >> [F][Hf]([F])([F])[F] + [OH][Hf]([OH])([OH])[OH]", "free_energy_at_25_C_kJ_per_mol": {"ωB97M-V": -31.5, "PBE0-D3(BJ)": -28.8, "r²SCAN-D4": -33.5, "LC-ωPBE-D3(BJ)": -33.6, "CCSD(T)": -25.4, "ωB97M-V in C-PCM": -17.9}, "energy_without_thermal_terms_by_ωB97M-V_kJ_per_mol": -18.7}, "other_saddles_or_held_points": {"about": "These are the structures' own B3LYP-D4 energies, with no thermal terms, above the reactants' complex. None is on the paths above.", "list": [{"between": ["the products' complex", "an intermediate with the bond whole, and a new group other than water on the metal"], "is_a_saddle": true, "energy_kJ_per_mol": 8.2, "changing_bonds_ang": ["O–Hf 3.04"]}, {"between": ["intermediate 1", "an intermediate with the bond whole, and a new group other than water on the metal"], "is_a_saddle": true, "energy_kJ_per_mol": 18.5, "changing_bonds_ang": ["O–H 1.26", "O–H 1.18", "O–H 1.02", "O–H 1.60"]}]}, "starts_in_the_search": 11022, "series": ["MF₃–OM(OH)₃, in which what changes is the element M", "HfF₃–OHf(OH)₃ with each etchant"], "structures_ang": {"the separate cluster": ["O 0.570 2.279 -0.109", "Hf -0.566 0.738 -0.627", "O -0.339 0.314 -2.553", "O -2.470 1.109 -0.211", "O 0.005 -0.851 0.437", "Hf 1.151 -1.967 1.503", "F 2.471 -0.810 2.366", "F 2.003 -3.261 0.305", "F 0.029 -2.851 2.841", "H 0.276 3.171 0.126", "H 0.057 0.878 -3.232", "H -3.187 1.251 -0.846"], "the reactants' complex": ["O 2.039 -0.638 0.360", "Hf 1.146 0.867 -0.683", "O 2.708 2.014 -0.911", "O 0.044 2.110 0.498", "O -0.645 -0.421 -0.658", "Hf -1.797 -1.345 0.871", "F -3.543 -0.806 0.114", "F -2.482 -1.906 2.650", "F -1.833 -3.121 0.003", "F -1.013 -0.613 -3.443", "O 0.210 -1.831 1.716", "O -1.603 0.661 1.830", "O 0.800 0.720 -2.738", "H -0.175 0.006 -3.217", "H 3.453 2.567 -1.159", "H 0.438 2.900 0.895", "H -1.495 0.741 2.790", "H 0.363 -1.790 2.673", "H 1.009 -1.398 1.252", "H 2.931 -0.537 0.721", "H -0.960 1.317 1.384", "H -0.970 -0.640 -1.556", "H 1.374 1.141 -3.392"], "saddle 1": ["O -1.274 -1.478 -2.519", "Hf -0.710 -0.084 -1.219", "O -1.312 1.548 -2.201", "O -0.055 -1.780 0.147", "O -0.542 1.010 0.650", "Hf 1.083 1.266 2.044", "F 2.633 1.467 3.283", "F 1.951 2.506 0.769", "F -0.152 2.113 3.312", "F 3.101 -0.202 -0.098", "O -2.774 -0.458 -0.272", "O 1.111 -0.754 2.221", "O 1.303 0.078 -1.671", "H -1.286 1.615 0.798", "H -1.799 1.591 -3.034", "H 0.451 -2.508 -0.244", "H 0.437 -1.480 0.980", "H -3.240 -1.277 -0.508", "H -2.874 -0.351 0.688", "H -1.863 -2.243 -2.533", "H 1.905 -1.226 2.512", "H 1.570 0.733 -2.334", "H 2.336 -0.088 -0.773"], "intermediate 1": ["O -2.244 1.370 -1.042", "Hf -1.393 -0.573 -0.138", "O -0.280 -1.970 0.874", "O -3.181 -0.766 0.713", "O 0.396 0.347 -0.989", "Hf 2.435 0.736 -0.376", "F 3.086 -0.274 -1.972", "F 4.239 0.754 0.471", "F 2.575 2.481 -1.308", "F 1.637 1.663 1.269", "O 2.164 -1.193 0.726", "O -0.819 0.837 1.573", "O -1.773 -1.632 -1.786", "H -3.060 1.732 -0.657", "H -0.375 -2.909 0.654", "H -3.834 -0.202 1.145", "H -0.997 0.538 2.478", "H 2.630 -1.341 1.563", "H 1.214 -1.559 0.827", "H -1.646 2.124 -1.176", "H 0.104 1.202 1.563", "H 0.273 0.527 -1.936", "H -1.150 -1.893 -2.478"], "saddle 2": ["O -0.327 0.384 -1.725", "Hf -1.047 -1.060 -0.099", "O -2.859 -0.714 -0.872", "O -1.470 -2.695 0.960", "O -0.959 0.280 1.381", "Hf 1.358 2.515 1.294", "F 2.607 4.011 1.080", "F 1.274 2.188 -0.718", "F 1.309 2.650 3.283", "F -0.558 3.065 1.222", "O 2.308 0.712 1.402", "O -0.504 -2.526 -1.822", "O 1.175 -1.205 0.112", "H 0.300 1.086 -1.409", "H -3.130 -0.051 -1.521", "H -1.679 -3.600 0.694", "H -0.391 -2.157 -2.715", "H 2.604 0.378 2.261", "H 1.733 -1.497 -0.625", "H -1.014 0.834 -2.241", "H -1.064 -3.313 -1.923", "H -1.332 1.175 1.375", "H 1.665 -0.460 0.605"], "the products' complex": ["O -1.917 -0.655 0.532", "Hf -1.430 1.535 0.115", "O -1.007 3.410 -0.226", "O -0.684 0.779 -1.637", "O -0.184 1.239 1.713", "Hf 1.974 -2.065 0.141", "F 1.818 -3.802 -0.793", "F 2.841 -2.811 1.758", "F 0.161 -2.153 1.062", "F 3.707 -1.531 -0.679", "O 0.893 -1.241 -1.619", "O 1.916 0.009 0.888", "O -3.427 1.675 0.295", "H -1.158 -1.263 0.723", "H -0.797 4.329 -0.411", "H -0.393 1.408 -2.314", "H 2.581 0.672 0.646", "H 0.266 -0.429 -1.622", "H 0.644 -1.809 -2.364", "H -2.515 -1.123 -0.072", "H 1.093 0.501 1.249", "H -0.507 0.817 2.523", "H -3.876 2.508 0.093"], "saddle 3": ["O -1.426 -0.779 2.624", "Hf 0.037 -0.377 0.860", "O 1.445 -0.812 2.225", "O -0.123 1.646 1.182", "O 1.084 -0.132 -0.814", "Hf 1.291 1.037 -2.366", "F 1.592 -0.355 -3.755", "F -0.113 1.956 -3.434", "F 3.138 1.712 -2.494", "F -1.458 -0.621 -2.559", "O 0.905 2.709 -0.915", "O -1.766 -0.639 -0.192", "O 0.016 -2.683 0.638", "H -1.118 -0.595 3.526", "H 1.513 -1.516 2.882", "H 0.024 2.055 2.046", "H -2.490 -1.214 0.093", "H 0.481 3.536 -1.187", "H 0.483 2.404 -0.036", "H -2.336 -0.445 2.572", "H -1.622 -0.646 -1.529", "H 0.839 -3.177 0.786", "H -0.398 -3.064 -0.153"], "intermediate 2": ["O 2.379 1.588 0.446", "Hf 0.186 1.115 -0.027", "O -1.819 0.793 0.178", "O 0.246 2.660 -1.293", "O 0.526 -0.429 -1.158", "Hf -0.046 -2.363 -1.374", "F 1.737 -3.170 -1.763", "F 0.251 -2.646 0.659", "F -1.052 -4.129 -1.361", "F -0.464 -2.133 -3.328", "O -2.106 -1.573 -0.865", "O -0.056 2.560 1.773", "O 0.629 -0.304 1.716", "H 2.928 1.972 -0.257", "H -2.500 1.477 0.118", "H 0.504 2.653 -2.224", "H 0.721 2.817 2.296", "H -2.750 -2.134 -0.406", "H -2.131 -0.655 -0.440", "H 2.920 0.912 0.887", "H -0.775 2.409 2.409", "H 0.184 -0.169 2.566", "H 0.489 -1.252 1.447"], "saddle 4": ["O -3.028 -1.038 -0.585", "Hf -1.247 0.210 -0.069", "O -2.423 1.721 0.234", "O -0.437 0.787 -1.852", "O 0.500 0.609 0.994", "Hf 2.541 0.309 0.771", "F 2.948 2.224 1.198", "F 4.408 0.039 0.062", "F 2.897 -0.304 2.629", "F 2.130 -1.634 0.192", "O 2.118 0.899 -1.363", "O -1.231 -0.550 2.044", "O -0.357 -1.825 -0.512", "H -3.031 -2.008 -0.517", "H -3.113 2.380 0.349", "H -0.747 1.593 -2.290", "H -0.157 0.061 1.835", "H 1.147 0.867 -1.652", "H 2.660 0.555 -2.089", "H -3.924 -0.729 -0.371", "H -1.801 -0.089 2.678", "H -0.468 -2.213 -1.394", "H 0.615 -1.862 -0.290"]}, "run_times": ["search by a learned potential (OrbMol-v2) plus a model of solvation, 6 runs (11 to 23 atoms): 88 to 2,801 s each on 16 vCPUs (AMD EPYC, Intel Xeon).", "convergence of saddles, with the descents to their ends, by B3LYP-D4 in C-PCM water, in PySCF, 12 runs (23 atoms): 361 to 1,351 s each on 8 vCPUs (AMD EPYC, Intel Xeon).", "relaxation of the lowest candidates by B3LYP-D4 in C-PCM water, in PySCF, 5 runs (12 to 23 atoms): 601 to 951 s each on 8 vCPUs (AMD EPYC, Intel Xeon).", "vibrations by B3LYP-D4 in C-PCM water, in PySCF, 11 runs (12 to 23 atoms): 223 to 1,802 s each on 16 vCPUs (AMD EPYC, Intel Xeon).", "def2-TZVPD single points in PySCF, in four functionals in SMD water, and in ωB97M-V also in C-PCM and a vacuum, 13 runs (23 atoms): 579 to 991 s each on 8 vCPUs (AMD EPYC, Intel Xeon).", "relaxation of the lowest candidates by B3LYP-D4 in C-PCM water, in PySCF, 8 runs (2 to 11 atoms): 12 to 189 s each on 4 vCPUs (AMD EPYC, Intel Xeon).", "vibrations by B3LYP-D4 in C-PCM water, in PySCF, 5 runs (2 to 11 atoms): 7 to 174 s each on 4 vCPUs (AMD EPYC, Intel Xeon).", "def2-TZVPD single points in PySCF, in four functionals in SMD water, and in ωB97M-V also in C-PCM and a vacuum, 6 runs (2 to 12 atoms): 11 to 436 s each on 4 vCPUs (AMD EPYC, Intel Xeon).", "search by a learned potential (OrbMol-v2) plus a model of solvation, 3 runs (2 to 9 atoms): 11 to 290 s each on 4 vCPUs (AMD EPYC)."]}